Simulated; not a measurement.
{"formula": "Ni3O4", "space_group": "Fd-3m", "property": "relaxed structure and formation energy", "method": {"name": "r²SCAN", "program": "dft", "known_error": "On oxides and halides in our tests, it missed measured formation enthalpies by 0.07 eV per atom and volumes by 1% on average. Its competing phases and elements may have used any of our builds. Put on one zero, their energies agreed within 0.13 meV per atom in nine of ten, but about one magnetic run in fifty ended in another state."}, "notes": ["A learned potential took the relaxation's first steps, and DFT finished it. No distortion of lower symmetry was looked for, except any that an order of spins or orbitals brings, so the crystal may be unstable against one.", "The hull is built from a list of measured and predicted phases of these elements, in the same method. Most of those were relaxed by a learned potential and then loosely by DFT, which in a few left the potential's cell as it was.", "In our tests the cohesive energies of 22 transition metals missed by 0.4 eV per atom on average, and a compound carries its elements' errors in proportion.", "The states at the Fermi level are averaged over about 0.1 eV.", "A label such as Ni1 counts that element's sites, in the structure's order.", "Without a U, r²SCAN can turn an insulating oxide or halide with moments into a metal.", "r²SCAN can give a metal moments that are too large, or that the real one lacks, and can choose the wrong order."], "values": {"formation_energy_eV_per_atom": -1.127, "energy_above_hull_meV_per_atom": 0, "cohesive_energy_eV_per_atom": 4.74, "band_gap_eV": 0.0, "states_at_fermi_level_per_eV_per_atom": 0.45, "unenhanced_sommerfeld_coefficient_mJ_per_K2_per_mol_of_atoms": 1.06, "density_g_per_cm3": 5.98, "volume_Å3_per_atom": 9.53, "magnetic_order": "ferrimagnetic", "kind_of_order_is_decided_in_this_method": true, "net_moment_μB_per_formula_unit": 0.0, "dimensions_of_bonding": 3, "is_polar": false, "nearest_neighbours_Å": {"Ni–O": 1.87}, "neighbours": {"Ni1": "4 O at 1.87 Å [NiO₄ tetrahedron]", "Ni2": "6 O at 1.96 Å [NiO₆ octahedron, angles 86 to 94°]", "O": "4 Ni (1 at 1.87 and 3 at 1.96 Å)"}, "shortest_distances_of_other_pairs_Å": {"Ni–Ni": 2.87}, "lowest_mixture_of_other_formulas": [{"formula": "Ni2O3", "space_group": "R-3c", "share_of_atoms": 0.571, "formation_energy_eV_per_atom": -1.069, "structure_is_by_analogy": true}, {"formula": "Ni7O8", "space_group": "Fm-3m", "share_of_atoms": 0.429, "formation_energy_eV_per_atom": -1.158, "structure_is_from": "our own calculations"}], "energy_above_that_mixture_meV_per_atom": -19}, "structure": {"origin_choice": 2, "cell": {"a": 8.111}, "sites": [["Ni", "8a", 0.125, 0.125, 0.125], ["Ni", "16d", 0.5, 0.5, 0.5], ["O", "32e", 0.2583, 0.2583, 0.2583]], "relaxed_in": "r²SCAN", "before_relaxation": {"source": "a guess, made by putting other elements into another crystal's structure, and relaxing or resizing it with learned potentials", "space_group": "I4_1/amd", "origin_choice": 2, "cell": {"a": 5.628, "c": 8.433}, "sites": [["Ni", "4a", 0, 0.75, 0.125], ["Ni", "8d", 0, 0, 0.5], ["O", "16h", 0, 0.0104, 0.2645]]}}, "notes_on_the_results": {"notes": ["The crystal's relaxation began in space group I4_1/amd with 14 atoms in the primitive cell, and ended within 0.03 Å of the higher symmetry of space group Fd-3m.", "Through its 4 O, Ni1 shares corners with 12 Ni (Ni–O–Ni 122°). Through its 6 O, Ni2 shares edges with 6 Ni, and corners with 6 Ni (Ni–O–Ni 122°).", "The formation energy is relative to ferromagnetic fcc Ni and O₂ molecules.", "No other structure of this formula was found to lie lower.", "The relaxed crystal is itself among the listed phases, one built by analogy with a form of Co₃O₄."]}, "run_times": {"relaxation_and_ground_state": ["The learned potential PET-OMat, first guess at the structure, which DFT may not use (14 atoms): 7 s on 4 vCPUs (Intel Xeon).", "r²SCAN single point, 2 runs (14 atoms, spin-polarised): 25 s (75 k-points) and 73 s (200 k-points, light settings) on 4 vCPUs (Intel Xeon).", "r²SCAN relaxation, 4 runs (14 atoms, 7×7×7 k-mesh, spin-polarised): from 8 s (5 steps) to 18 s (7 steps) on 16 vCPUs (AMD EPYC), summing to 54 s.", "r²SCAN single point, 14 runs (14 atoms): from 7 s (200 k-points, light settings) to 39 s (6×6×6 k-mesh, spin-polarised, light settings) on 4 vCPUs (Intel Xeon), summing to 4.2 min.", "r²SCAN single point, 10 runs (spin-polarised): from 8 s (14 atoms, 200 k-points, light settings) to 26 s (28 atoms, 108 k-points, light settings) on 16 vCPUs, summing to 2.5 min.", "r²SCAN single point with band energies (14 atoms, 9×9×9 k-mesh, bands at 72 k-points, spin-polarised): 11 s on 16 vCPUs (AMD EPYC).", "r²SCAN single point with band energies, 2 runs (14 atoms, 9×9×9 k-mesh, spin-polarised): 18 s (bands at 6 k-points) and 21 s (bands at 10 k-points) on 4 vCPUs (Intel Xeon).", "Together these used 83 vCPU-minutes."]}}